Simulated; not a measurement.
{"step": "CH2CH2CHC* → CHCH2CHC* + H*", "face": "Rh(211)", "about": "Part of a network of reactions for the thermal atomic layer deposition of Rh on itself. The slab was cut from the crystal at rev-vdW-DF2's lattice (a = 3.811 Å), and is 8.4 Å thick, with its lowest 50% of atoms held. It has (111) terraces three atoms wide, between (100) steps. In rev-vdW-DF2's tests of this slab with Cl, CO and an adatom, a finer k-mesh than the energies' moved an energy of adsorption by up to 0.02 eV (1.3%), a wider cell (where the site was the same) by 0.006 eV (0.4%), and more held layers by 0.03 eV (1.7%), where the percentages are of those energies' mean size. The clean slab has no moment in rev-vdW-DF2, but r²SCAN+rVV10 has a magnetic state that is 2 meV an atom lower, which isn't used.", "method": "Plane-wave PAW DFT in our DFT code. rev-vdW-DF2 made the structures and vibrations, from starts that learned potentials proposed, and r²SCAN+rVV10, optB88-vdW and RPBE are single points on those structures. optB88-vdW is close kin to rev-vdW-DF2, so their agreement shows little, and RPBE has no dispersion, so it binds large fragments too weakly. A star marks what is adsorbed. Each fragment is alone in its cell on a clean face, where a film that grows is crowded and rough. Energies are electronic, with no zero-point energy unless they say so. The slab is Rh72, with its lowest 36 atoms held, in a cell of 1.07 nm² by 25 Å, with a dipole correction. Its k-mesh is 2×2 shifted for structures and 3×3 for energies, which are extrapolated from a Gaussian smearing of 0.2 eV. Each energy had a search for lower electronic states. rev-vdW-DF2's also tested for a magnet, and the other methods have spin only where it found one. Wavenumbers are with the slab held still, so by the reduced mass the stretch of a bond to one of its atoms is too low, by up to about half where that atom is much the lighter. Reactants and products are each at their lowest found, and apart, from runs that aren't among those timed here. Atoms count as bonded within 1.22 times the sum of their covalent radii plus 0.1 Å, and hollows of different stacking aren't told apart.", "search": "The learned potential PET-MAD began 18 scans and 40 guesses with the bonds half made, and refined the lowest, which it also tried at 24 other places. Another learned potential climbed from 32 copies of the lowest tops. DFT tried 4 of the lowest paths, and a lower one may exist. Moves between sites and conformers are taken to be faster than the step. One calculator jumped between all these structures, which is the likely cause of any warning on its trajectory's energy.", "known_errors": ["Against 15 barriers of small molecules on Ru, Rh, Ir and NiAl, derived from measurements (three are those of functionals that match molecular beams, one of them RPBE), the mean absolute error was 0.41 eV (46% of the mean size) in rev-vdW-DF2, 0.50 (55%) in r²SCAN+rVV10, 0.35 (39%) in optB88-vdW and 0.16 (18%) in RPBE. On average rev-vdW-DF2 put the 7 from the gas 0.56 eV (77%) too low, the 5 splittings on the surface 0.29 eV (31%) too low and the 3 recombinations 0.28 eV (22%) too high. In rev-vdW-DF2, 29 differences between them of over 0.2 eV (0.87 on average) were 58% off, and 86% had the right sign. So rev-vdW-DF2 missed our pass mark (0.2 eV and 25%, with differences under 50% off and 85% right in sign). RPBE met it. Trends between faces are barely tested. No measured case had a halogen, a precursor or a large ligand, or was on Mo or a silicide.", "A random 162 steps were searched again on PET-MAD alone, about three times as hard and from another seed. In rev-vdW-DF2 its top was over 0.1 eV lower (about 14% of a typical barrier) in 24, and that much higher in 11. Only 10 of the lower ones were converged saddles that lead to the products, and those were at most 0.5 eV lower.", "As a test of the program alone, VASP made r²SCAN+rVV10 single points on the same structures for 1099 steps of smaller fragments without spin. Its barriers differed from our DFT code's by a mean 0.004 eV (0.6% of their mean size), and by at most 0.03."], "outcome": "The top is a saddle that was converged on DFT's forces, with a negative curvature along its mode. DFT relaxations from its two sides gave the structures before and after it. Those could stop at 0.05 eV/Å, so either may be a shelf and no true minimum.", "top_above_the_reactants_eV": {"rev-vdW-DF2": 0.45, "r²SCAN+rVV10": 0.46, "optB88-vdW": 0.5, "RPBE": 0.53, "range": "0.08 eV, 16% of their mean size (0.05 eV without RPBE)"}, "reaction_energy_eV": {"rev-vdW-DF2": -0.15, "r²SCAN+rVV10": -0.15, "optB88-vdW": -0.12, "RPBE": -0.09, "range": "0.06 eV, 47% of their mean size (0.03 eV without RPBE)", "signs": "agree"}, "rates": {"about": "By transition-state theory, at kT/h over the highest in free energy of the top and the two sides, with no tunnelling, diffusion or count of equivalent paths. Where two fragments meet, a constant is per site, and is to be multiplied by both coverages. The adsorbate's atoms vibrate harmonically on a rigid slab, with imaginary modes and those under 50 cm⁻¹ raised to that, which understates the entropy of what is loosely bound.", "°C": [200, 300, 400], "forward": {"rev-vdW-DF2_zero_point_change_to_the_top_eV": -0.14, "rev-vdW-DF2_prefactor_over_the_top_at_300_°C_per_s": "4.7e+12", "log10_rate_constant_per_s": {"rev-vdW-DF2": [9.3, 10.0, 10.4], "r²SCAN+rVV10": [9.3, 9.9, 10.4], "optB88-vdW": [8.9, 9.6, 10.1], "RPBE": [8.5, 9.3, 9.9], "range": [0.8, 0.7, 0.5], "range_without_RPBE": [0.4, 0.4, 0.3]}}, "backward": {"rev-vdW-DF2_zero_point_change_to_the_top_eV": 0.01, "rev-vdW-DF2_prefactor_over_the_top_at_300_°C_per_s": "8.4e+12", "log10_rate_constant_per_s": {"rev-vdW-DF2": [6.4, 7.5, 8.4], "r²SCAN+rVV10": [6.3, 7.5, 8.3], "optB88-vdW": [6.3, 7.5, 8.3], "RPBE": [6.2, 7.4, 8.3], "range": [0.2, 0.1, 0.1], "range_without_RPBE": [0.1, 0.0, 0.1]}}}, "in_rev-vdW-DF2": {"apart": {"CH2CH2CHC*": "C to 3 Rh; C to 1 Rh (×2)", "CHCH2CHC*": "C to 3 Rh; C to 1 Rh; C to 2 Rh", "H*": "H to 2 Rh"}, "along_the_path": {"before": {"eV_against_the_top_on_the_structures_mesh": -0.31, "parting_C7–H9_Å": 1.16, "bonded": "C to 3 Rh; C to 1 Rh; C to 2 Rh; H to 1 Rh"}, "top": {"eV_against_the_top_on_the_structures_mesh": 0.0, "parting_C7–H9_Å": 1.63, "bonded": "C to 3 Rh; C to 1 Rh; C to 2 Rh; H to 1 Rh"}, "after": {"eV_against_the_top_on_the_structures_mesh": -0.59, "parting_C7–H9_Å": 2.8, "bonded": "C to 3 Rh; C to 1 Rh; C to 2 Rh; H to 2 Rh"}}, "at_the_top": {"bonds_to_the_slab_Å": {"C1–Rh(s)": [1.96, 1.97, 2.04], "C2–Rh(s)": [2.35], "C7–Rh(s)": [2.05, 2.09], "H9–Rh(s)": [1.62]}, "own_bonds_Å": {"C1–C2": 1.4, "C2–H3": 1.1, "C2–C4": 1.51, "C4–H5": 1.11, "C4–H6": 1.11, "C4–C7": 1.53, "C7–H8": 1.11}, "bader_charge_e": -0.43, "bader_charges_e": {"C1": -0.33, "C2": -0.06, "H3": 0.05, "C4": 0.05, "H5": 0.04, "H6": 0.02, "C7": -0.22, "H8": 0.04, "H9": -0.03}, "work_function_eV": {"clean": 5.15, "with_it": 4.59}, "d_band_centre_of_the_bonded_atoms_when_clean_eV": -1.76, "largest_move_of_a_slab_atom_Å": 0.13, "wavenumbers_cm-1": "789i 137 208 254 315 328 413 452 474 516 682 740 809 863 907 1033 1118 1167 1217 1284 1354 1404 1862 2860 2881 2903 3003", "structure_Å": "C1 0.00 0.00 0.26; C2 0.67 -0.50 1.38; H3 1.11 0.24 2.06; C4 0.48 -1.85 2.04; H5 1.47 -2.34 2.15; H6 0.17 -1.62 3.08; C7 -0.49 -2.89 1.49; H8 -0.73 -3.61 2.30; H9 -1.90 -2.11 1.66; Rh(s) -0.66 -0.88 -1.36; Rh(s) -0.30 1.74 -0.61; Rh(s) 1.85 -0.05 -0.60; Rh(s) -2.03 -2.56 0.11; Rh(s) 0.04 -4.24 0.04"}}, "run_times": ["a search for a fragment's poses with the learned potential PET-MAD (81 atoms): 602 s on 16 vCPUs (AMD EPYC).", "a search for a step's saddles with the learned potential PET-MAD (81 atoms): 548 s on 16 vCPUs (AMD EPYC).", "rev-vdW-DF2 search for a saddle and its ends in our DFT code, with the learned potential PET-MAD choosing the steps, 2 runs (81 atoms): 353 to 956 s each on 16 vCPUs (AMD EPYC).", "rev-vdW-DF2 relaxation of a slab in our DFT code (72 atoms): 34 s on 16 vCPUs (AMD EPYC).", "rev-vdW-DF2 single point on a slab in our DFT code, with a search for lower electronic states, 3 runs (72 to 81 atoms): 25 to 515 s each on 16 vCPUs (AMD EPYC).", "r²SCAN+rVV10 single point on a slab in our DFT code, with a search for lower electronic states, 2 runs (72 to 81 atoms): 122 to 279 s each on 16 vCPUs (AMD EPYC, Intel Xeon).", "optB88-vdW single point on a slab in our DFT code, with a search for lower electronic states, 2 runs (72 to 81 atoms): 38 to 177 s each on 16 vCPUs (AMD EPYC, Intel Xeon).", "RPBE single point on a slab in our DFT code, with a search for lower electronic states, 2 runs (72 to 81 atoms): 29 to 128 s each on 16 vCPUs (AMD EPYC, Intel Xeon).", "searches for saddles and their ends with a learned potential, and not DFT (81 atoms): 18 s on one shared H100.", "rev-vdW-DF2 force constants of an adsorbate by finite differences in our DFT code, 2 runs (81 atoms): 533 to 1,303 s each on 16 vCPUs (Intel Xeon)."]}